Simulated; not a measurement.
{"formula": "SrRuF6", "space_group": "P-1", "property": "band gap", "method": {"name": "HSE06, without phonons or spin–orbit coupling", "program": "dft", "known_error": "In our one test on a magnet of a 4d or 5d metal HSE06's gap was about 2 eV wider than the measured one, and in 44 magnetic insulators of 3d metals it missed by 0.7 eV on average."}, "notes": ["Whether the gap is direct is judged in the zone of the magnetic cell, which is twice as large as the crystal's primitive cell and folds its bands.", "Excitations within a partly filled d shell can absorb light far below this gap.", "The remaining notes are on the crystal's structure and ground state.", "r²SCAN can choose the wrong magnetic order, or give one to a crystal that really has none."], "caution": "The crystal's structure or ground state is in some doubt; see the notes after the results.", "structure": {"cell": {"a": 4.637, "b": 4.672, "c": 4.894, "alpha": 97.51, "beta": 97.85, "gamma": 98.33}, "sites": [["Sr", "1a", 0, 0, 0], ["Ru", "1h", 0.5, 0.5, 0.5], ["F", "2i", 0.1634, 0.2628, 0.573], ["F", "2i", 0.2541, 0.5612, 0.1649], ["F", "2i", 0.4369, 0.8401, 0.7456]], "relaxed_in": "r²SCAN", "starting_structure": "a calculated one, made by putting other elements into a structure from the Materials Project or the Crystallography Open Database and relaxing it with the learned potential PET-OMat"}, "values": {"band_gap_eV": 2.57, "gap_type": "indirect", "least_direct_gap_eV": 2.61}, "ground_state": {"method": "r²SCAN", "program": "dft", "energy_above_hull_meV_per_atom": 0, "band_gap_eV": 0.7, "magnetic_order": "antiferromagnetic", "kind_of_order_is_decided_in_this_method": false}, "notes_on_the_results": {"notes": ["The remaining notes are on the crystal's structure and ground state.", "The crystal's relaxation began in space group R-3 with 8 atoms in the primitive cell, and didn't keep that symmetry.", "The magnetic order is undecided, since the lowest states are too close to rank with confidence.", "The ground state leaves out spin–orbit coupling, which is strong on Ru, and can change or remove the moments, and with them the order and any gap."]}, "run_times": {"this_property": ["HSE06 single point with band energies (16 atoms, 50 k-points, bands at 6 k-points, spin-polarised): 49 s on 16 vCPUs (AMD EPYC)."]}}